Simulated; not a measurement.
{"formula": "K3Hg2", "space_group": "Immm", "property": "orbital make-up of the electronic states", "method": {"name": "r²SCAN, with Löwdin's projections of the states", "program": "our DFT code", "known_error": "In our tests on 61 crystals, our DFT code and VASP agreed within 0.05 eV on a centre and 1 point on a share nine times in ten, but another choice of orbitals often changes a share by 10 to 60% of itself, and typically moves a centre by 0.1 eV, or by 0.3 for an early metal's d and 0.7 for a metal's p."}, "notes": ["Our DFT code projects the states on free atoms' orbitals, made orthogonal by Löwdin's method, and our own script averages over energy, so counts and shares are approximate.", "A shell's centre is the mean energy of the middle 80% of its filled states, over all its element's atoms, and its marks are the means around their 10% and 90% points. Its count includes its share of the bonds, so a formally empty shell has one too.", "Energies are from the Fermi level, and states are counted down to −17 eV. A shell may have gaps between its marks, so its centre is a mean and needn't be a level. Weight in a distant band can pull a mark far out, and the centre too.", "Densities of states are of both spins, and are converged to about 5%, except beside narrow peaks and in dips. Those at the Fermi level are averaged over about 0.1 eV, so beside a steep edge they take in its tail.", "The empty d shell of K isn't projected on, though those of Ca, Sr and Ba are. So the other atoms' figures take in part of that weight, and can read up to about a fifth higher than they would beside one of those three.", "These states are calculated without spin–orbit coupling, which would split Hg 5d."], "caution": "Some of these results are doubtful; see the notes after them.", "structure": {"cell": {"a": 5.379, "b": 7.58, "c": 10.286}, "sites": [["K", "2a", 0, 0, 0], ["K", "4j", 0.5, 0, 0.2928], ["Hg", "4h", 0, 0.1904, 0.5]], "relaxed_in": "r²SCAN", "starting_structure": "a calculated one from the Alexandria database"}, "values": {"filled_shells": {"K 3p": {"electrons_per_atom": 6.0, "centre_eV": -15.89, "lower_mark_eV": -16.1, "upper_mark_eV": -15.8}, "Hg 5d": {"electrons_per_atom": 10.0, "centre_eV": -7.62, "lower_mark_eV": -8.1, "upper_mark_eV": -7.3}}, "states_at_the_fermi_level_per_eV_per_atom": 0.62, "mean_states_per_eV_per_atom_in_ranges_from_the_fermi_level": {"−1.5 to 0 eV": 0.4, "−0.3 to 0 eV": 0.56, "0 to 0.3 eV": 0.67, "0 to 1.5 eV": 0.73}, "shares_at_the_fermi_level_percent": {"the rest": 100}, "states_at_the_fermi_level_per_eV_per_atom_of_its_element": {"Hg 5d": 0.004}}, "ground_state": {"method": "r²SCAN", "program": "our DFT code", "energy_above_hull_meV_per_atom": 20, "magnetic_order": "none"}, "notes_on_the_results": {"notes": ["Within 1.5 eV of the Fermi level the density of states, per eV and atom and averaged over about 0.1 eV, is highest (1.02) at +1.00 eV. Within 1.5 eV of the Fermi level it is lowest (0.020) at the lower end of that range.", "The rest of the states lies in shells that aren't named, such as most elements' outer s, or in no orbital, as between the atoms. At the Fermi level it is so large that the named shells are a poor description. Most metals' empty p shells aren't projected on, so their neighbours' counts and shares take in part of that weight.", "The remaining notes are on the crystal's structure and ground state.", "Learned potentials relaxed some other structures of this formula and put them higher, and DFT didn't calculate them, so one may still be lower."]}, "run_times": {"this_property": ["Our DFT code, r²SCAN single point with density of states (5 atoms, 8×8×8 k-mesh, 15×15×15 k-mesh for the density of states): 28 s on 16 vCPUs (Intel Xeon)."]}}